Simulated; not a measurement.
{"formula": "Na2Te", "space_group": "Fm-3m", "property": "relaxed structure and ground state", "method": {"name": "r²SCANh", "program": "dft", "in_general": "The crystal is relaxed with density functional theory in a plane-wave PAW code, using r²SCANh, a hybrid of r²SCAN with a tenth of exact exchange, with spin. DFT starts from a learned potential's guess (PET-MAD or PET-OMat) where that lies near the starting structure, and from the starting structure too where the guess goes far. A few collinear magnetic orders are tried wherever a moment survives, and the relaxation keeps the starting symmetry unless such an order lowers it. All this is at 0 K, for perfectly ordered crystals, without zero-point energy, spin–orbit coupling, a Hubbard U or long-range dispersion forces. Here r²SCAN relaxes each crystal first and searches its magnetic orders. r²SCANh then relaxes it again on a coarser k-mesh, and its energy is corrected to the usual mesh by the change that r²SCAN shows between the two. That leaves an error of about 2 meV per atom in an insulator, and up to 20 in a metal. Where both functionals give a crystal no moments and a gap of over 0.15 eV, and r²SCAN shows that the coarser mesh displaces its structure, that is corrected in the same way.", "caveats": ["Spin–orbit coupling, which is left out, may narrow this gap. In our tests on 257 tellurides, pooled over methods from PBE and r²SCAN to hybrids and G₀W₀, it took 0.2 eV off the gap in the median, and up to 0.6."]}, "structure": {"cell": {"a": 7.279}, "sites": [["Na", "8c", 0.25, 0.25, 0.25], ["Te", "4a", 0, 0, 0]], "relaxed_in": "r²SCANh", "starting_structure": "a measured one from the Crystallography Open Database", "before_relaxation": {"space_group": "Fm-3m", "cell": {"a": 7.331}, "sites": [["Na", "8c", 0.25, 0.25, 0.25], ["Te", "4a", 0, 0, 0]]}}, "values": {"volume_Å3_per_atom": 32.14, "density_g_per_cm3": 2.99, "formation_energy_eV_per_atom": -1.156, "band_gap_eV": 3.13, "least_direct_gap_eV": 3.13, "magnetic_order": "none"}, "measured": ["Measured at an unlisted temperature: a = 7.331 Å (Klemm et al., Zeitschrift für anorganische und allgemeine Chemie 241, 281, 1939; COD 1538741). Cells that old were often given in kX units, and so may be 0.2% too short. The relaxed volume is 2.1% smaller."], "notes_on_the_results": {"notes": ["Relaxed Na₂Te: space group Fm-3m, 3 atoms in the primitive cell, 32.14 Å³ per atom, 2.99 g/cm³", "Neighbours: Na has 4 Te at 3.15 Å [NaTe₄ tetrahedron]. Te has 8 Na at 3.15 Å [TeNa₈ cube]. The shortest Na–Na distance is 3.64 Å.", "Formation energy: −1.156 eV per atom, from bcc Na (space group Im-3m) and trigonal Te (space group P3_121).", "Magnetism: no moments.", "r²SCAN had relaxed the crystal to 32.14 Å³ per atom.", "Band gap (r²SCANh): 3.13 eV, direct, at Γ. Spin–orbit coupling, which is left out, may narrow this gap. In our tests on 257 tellurides, pooled over methods from PBE and r²SCAN to hybrids and G₀W₀, it took 0.2 eV off the gap in the median, and up to 0.6. On this structure r²SCAN's gap is 2.67 eV, and direct."]}, "run_times": {"this_calculation": ["The learned potential PET-MAD, first guess at the structure, which DFT may not use (3 atoms): 10 s on 4 vCPUs (AMD EPYC).", "r²SCAN single point, 3 runs (3 atoms): from 1 s (4×4×4 k-mesh) to 3 s (7×7×7 k-mesh) on 4 vCPUs (AMD EPYC), summing to 7 s.", "r²SCAN relaxation (3 atoms, 5×5×5 k-mesh, 4 steps): 3 s on 4 vCPUs (AMD EPYC).", "r²SCANh relaxation (3 atoms, 4×4×4 k-mesh, 2 steps): 9 s on 16 vCPUs (AMD EPYC).", "r²SCAN single point with band energies, 2 runs (3 atoms, 5×5×5 k-mesh): 1 s (bands at 2 k-points) and 2 s (bands at 29 k-points) on 4 vCPUs (AMD EPYC).", "r²SCANh single point (3 atoms, 5×5×5 k-mesh): 3 s on 16 vCPUs (AMD EPYC).", "Together these used 4.7 vCPU-minutes."]}}